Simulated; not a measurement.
{"formula": "GaSCl", "space_group": "Pmn2_1", "property": "Bader charges", "method": {"name": "r²SCAN+rVV10, with Bader's analysis of the density", "program": "our DFT code", "known_error": "In our tests on over 100 crystals, our DFT code's and VASP's mean charges of an element differed by 0.01 e in the median, and by about 0.3 e at most, in perchlorates, where our DFT code's match a calculation with all the electrons."}, "notes": ["A Bader charge is not an oxidation state: in a salt it's usually smaller, and in an alloy it also counts how the atoms share the space.", "Our own script averages the atoms' charges, and gives any maximum of the density on a bond between two like atoms of a non-metal or metalloid to those atoms.", "The remaining notes are on the crystal's structure and ground state.", "The gap in r²SCAN+rVV10 is typically 20 to 30% too narrow, by our tests."], "values": {"mean_charges_e": {"Ga": 1.41, "S": -0.85, "Cl": -0.56}, "mean_basin_volumes_Å3": {"Ga": 12.0, "S": 27.1, "Cl": 31.2}}, "structure": {"cell": {"a": 3.646, "b": 7.365, "c": 5.232}, "sites": [["Ga", "2a", 0, 0.1279, 0], ["S", "2a", 0, 0.8612, 0.2306], ["Cl", "2a", 0, 0.3653, 0.2337]], "relaxed_in": "r²SCAN+rVV10", "starting_structure": "a calculated one from the Alexandria database"}, "ground_state": {"method": "r²SCAN+rVV10", "program": "our DFT code", "energy_above_hull_meV_per_atom": 0, "magnetic_order": "none"}, "run_times": {"this_property": ["Our DFT code, r²SCAN+rVV10 single point with Bader charges (6 atoms, 280 k-points): 17 s on 4 vCPUs (AMD EPYC)."]}}